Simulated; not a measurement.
{"formula": "Y2CoP", "space_group": "P2_1/m", "property": "relaxed structure and formation energy", "method": {"name": "r²SCAN", "program": "dft", "known_error": "On magnetic metals in our tests, it missed measured formation enthalpies by 0.08 eV per atom and volumes by 2% on average. Its competing phases and elements may have used any of our builds. Put on one zero, their energies agreed within 0.13 meV per atom in nine of ten, but about one magnetic run in fifty ended in another state."}, "notes": ["A learned potential took the relaxation's first steps, and DFT finished it. No distortion of lower symmetry was looked for, except any that an order of spins or orbitals brings, so the crystal may be unstable against one.", "The hull is built from a list of measured and predicted phases of these elements, in the same method. Most of those were relaxed by a learned potential and then loosely by DFT, which in a few left the potential's cell as it was.", "In our tests the cohesive energies of 22 transition metals missed by 0.4 eV per atom on average, and a compound carries its elements' errors in proportion.", "The states at the Fermi level are averaged over about 0.1 eV.", "A label such as Y1 counts that element's sites, in the structure's order.", "The formation energy is relative to hcp Y (ferromagnetic in r²SCAN, unlike the real metal; the moments lower that metal by about 40 meV per Y atom), ferromagnetic fcc Co (lower in r²SCAN than its usual form) and black P (measured enthalpies usually start from red P or else from white P, which lies higher).", "Our list of phases has no other structure of this formula, so none was compared.", "r²SCAN puts the magnetic metals Cr, Fe and Co too low in energy beside many of their compounds, so one that has been made can seem unstable, most of all where that element is among its competing phases. In our tests, the formation energies of CoSb, Co₂P, Zr₂Co, HfCo₂, FeGe, FeSi and Cr₃Si lay about 0.1 to 0.2 eV per atom above measured ones, but those of Pt's alloys with Cr or Fe (CrPt₃, FePt, FePt₃ and Fe₃Pt) lay about as far below.", "r²SCAN can give a metal moments that are too large, or that the real one lacks, and can choose the wrong order."], "values": {"formation_energy_eV_per_atom": -0.855, "energy_above_hull_meV_per_atom": 140, "cohesive_energy_eV_per_atom": 4.94, "band_gap_eV": 0.0, "states_at_fermi_level_per_eV_per_atom": 0.34, "unenhanced_sommerfeld_coefficient_mJ_per_K2_per_mol_of_atoms": 0.81, "density_g_per_cm3": 5.4, "volume_Å3_per_atom": 20.59, "magnetic_order": "antiferromagnetic", "kind_of_order_is_decided_in_this_method": true, "net_moment_μB_per_formula_unit": 0.0, "dimensions_of_bonding": 3, "is_polar": false, "nearest_neighbours_Å": {"Co–P": 2.42, "Y–Co": 2.84}, "neighbours": {"Y1": "3 Co (2 at 2.84 and 1 at 2.98 Å), 4 P (2 at 2.91, 1 at 2.96 and 1 at 3.00 Å) and 6 Y (2 at 3.48, 2 at 3.63 and 2 at 3.73 Å)", "Y2": "4 Co (2 at 2.92, 1 at 3.01 and 1 at 3.09 Å), 3 P (2 at 2.93 and 1 at 3.04 Å) and 6 Y (2 at 3.48, 2 at 3.62 and 2 at 3.63 Å)", "Co": "2 P at 2.42 Å (105° apart) and 7 Y at 2.84 to 3.09 Å", "P": "2 Co at 2.42 Å (105° apart) and 7 Y at 2.91 to 3.04 Å"}, "shortest_distances_of_other_pairs_Å": {"Co–Co": 3.84}, "lowest_mixture_of_other_formulas": [{"formula": "Y6P5", "space_group": "C2/m", "share_of_atoms": 0.55, "formation_energy_eV_per_atom": -1.709, "structure_is_from": "Alexandria"}, {"formula": "YCo", "space_group": "R-3m", "share_of_atoms": 0.34, "formation_energy_eV_per_atom": -0.116, "structure_is_from": "the Materials Project"}, {"formula": "Y3Co8", "space_group": "Im-3m", "share_of_atoms": 0.11, "formation_energy_eV_per_atom": -0.14, "structure_is_by_analogy": true}], "energy_above_that_mixture_meV_per_atom": 140}, "structure": {"cell": {"a": 5.616, "b": 3.839, "c": 8.201, "beta": 111.3}, "sites": [["Y", "2e", 0.2234, 0.25, 0.4229], ["Y", "2e", 0.2228, 0.25, 0.934], ["Co", "2e", 0.6317, 0.25, 0.7782], ["P", "2e", 0.6494, 0.25, 0.2917]], "relaxed_in": "r²SCAN", "before_relaxation": {"source": "a calculated one from the Alexandria database", "space_group": "P2_1/m", "cell": {"a": 5.615, "b": 3.934, "c": 7.804, "beta": 110.51}, "sites": [["Y", "2e", 0.2195, 0.25, 0.4135], ["Y", "2e", 0.2223, 0.25, 0.9431], ["Co", "2e", 0.6153, 0.25, 0.7761], ["P", "2e", 0.6464, 0.25, 0.2895]]}}, "notes_on_the_results": {"notes": ["Through its 4 P, Y1 shares edges with 5 Y, and corners with 14 Y (Y–P–Y 75 to 154°). Through its 3 P, Y2 shares edges with 3 Y, and corners with 12 Y (Y–P–Y 75 to 154°). That count leaves out Co."]}, "run_times": {"relaxation_and_ground_state": ["The learned potential PET-OMat, first guess at the structure, which DFT may not use (8 atoms): 6 s on 4 vCPUs (AMD EPYC).", "r²SCAN single point, 2 runs (8 atoms): 16 s (270 k-points, light settings) and 25 s (60 k-points, spin-polarised) on 4 vCPUs (Intel Xeon).", "r²SCAN single point, 20 runs (spin-polarised): from 10 s (8 atoms, 288 k-points, light settings) to 96 s (16 atoms, 144 k-points, light settings) on 16 vCPUs (Intel Xeon), summing to 9.2 min.", "r²SCAN relaxation, 3 runs: from 21 s (8 atoms, 240 k-points, 7 steps) to 34 s (8 atoms, 240 k-points, spin-polarised, 8 steps) on 16 vCPUs (Intel Xeon), summing to 86 s.", "r²SCAN single point with band energies (16 atoms, 270 k-points, bands at 218 k-points, spin-polarised): 2.0 min on 16 vCPUs (Intel Xeon).", "Together these used 3.4 vCPU-hours."]}}